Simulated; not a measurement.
{"formula": "Rb2Ni3S4", "space_group": "Fmmm", "property": "effective masses", "method": {"name": "r²SCAN without spin–orbit coupling or phonons, as the bare bands' conductivity masses, averaged over each edge's carriers at 300 K", "program": "The DFT code and BoltzTraP2 26.3.1", "known_error": "We have no test on the edges of a gap that may lie between d levels, whose masses depend strongly on the functional."}, "notes": ["A carrier's mass is the harmonic mean over directions.", "The distance to the next band is the least at one k-point, among the states within 0.1 eV of the edge.", "Values are capped at 50 mₑ. A heavier mass is only rough, and the interpolation's noise can make it far too light.", "Coordinates of k are in the reciprocal axes of the conventional cell."], "caution": "Some of these results are doubtful; see the notes after them.", "structure": {"cell": {"a": 5.865, "b": 9.934, "c": 13.804}, "sites": [["Rb", "8i", 0, 0, 0.3383], ["Ni", "4a", 0, 0, 0], ["Ni", "8e", 0.25, 0.25, 0], ["S", "16m", 0, 0.1677, 0.1037]], "relaxed_in": "r²SCAN", "starting_structure": "a calculated one from the Materials Project"}, "values": {"electron_mass_mₑ": 1.3, "electron_masses_by_direction_mₑ": {"along a": 0.83, "along c": 1.7, "along b": 2.1}, "electron_density_of_states_mass_mₑ": 2.8, "effective_density_of_conduction_states_at_300_K_per_cm3": 1.2e+20, "conduction_bottom_at": "near k = (0.41, 0.01, 1)", "distance_to_the_next_conduction_band_eV": 0.29, "hole_mass_mₑ": 2.7, "hole_masses_by_direction_mₑ": {"along a": 1.8, "along b": 1.8, "along c": "over 50"}, "hole_density_of_states_mass_mₑ": 6.3, "effective_density_of_valence_states_at_300_K_per_cm3": 3.9e+20, "valence_top_at": "near k = (0.69, 0.01, 0.01)", "distance_to_the_next_valence_band_eV": 0.13}, "ground_state": {"method": "r²SCAN", "program": "dft", "energy_above_hull_meV_per_atom": 0, "magnetic_order": "none"}, "notes_on_the_results": {"notes": ["Holes, whose edge lies at a point near k = (0.69, 0.01, 0.01): 1.76 mₑ along a, 1.81 along b and 180 along c, with a harmonic mean of 2.66. Their density-of-states mass, with all bands and valleys, is 6.26 mₑ. At the edge's own wavevector, the next band lies 0.30 eV lower. Among the states within 0.1 eV of the edge, that vertical distance falls to about 0.13 eV.", "The gap of these bands, 1.02 eV, is well under HSE06's with spin–orbit coupling, 2.27, but HSE06 can overstate the gaps of such compounds, so either may be the nearer.", "The remaining notes are on the crystal's structure and ground state.", "At its size, the gap in r²SCAN is typically 20 to 40% too narrow, by our tests, and can be under half the real one."]}, "run_times": {"this_property": ["r²SCAN single point with band energies, 2 runs (9 atoms, 48 k-points): 6 s (bands at 2 k-points) and 11 s (bands at 48 k-points) on 4 vCPUs (AMD EPYC).", "r²SCAN single point with band energies, 4 runs (9 atoms, 48 k-points): from 11 s (bands at 256 k-points) to 14 s (bands at 320 k-points) on 16 vCPUs (AMD EPYC), summing to 48 s.", "BoltzTraP2, band interpolation and Boltzmann transport (9 atoms, 6 bands, 543 irreducible k-points): 6 s on 4 vCPUs (AMD EPYC).", "Together these used 14 vCPU-minutes."]}}